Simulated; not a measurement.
{"property": "XPS core-level shifts at a defect", "host": "4H-SiC", "formula": "SiC", "space_group": "P6_3mc", "defect": "B on a site of C", "symbol": "B_C(-1)", "charge": -1, "series": ["Core-level shifts of B in 4H-SiC", "Core-level shifts of the host's atoms around a guest on a site of C in 4H-SiC"], "method": "Every value is calculated by DFT, and not measured, in the plane-wave PAW program VASP 6.6.1. The cell has 160 sites, on a lattice from r²SCAN in our DFT code, with one mean-value k-point, a cutoff of 410 eV and the PAW files B_GW, C and Si_GW. The start is the lowest state of this charge in an earlier search of many sites, shapes and spins, in r²SCAN and HSE06. Its relaxation is in the meta-GGA r²SCAN, as a closed shell. That state's bonds, charges and core levels are used to choose at most three atoms, within 5.5 Å of the defect. On that structure, r²SCAN, the screened hybrid HSE06 and the GGA PBEsol give each one's binding energy as the difference of two total energies (ΔSCF), without and with a whole core hole. Its electron leaves the cell, the valence electrons relax, and the atoms and the other core electrons are held. The hole has no spin, and there is no spin–orbit coupling. Such an energy holds a constant of the PAW file, so only its shift is given, from a reference in the same supercell. Our own code aligns each cell with the perfect one by its far atoms' core levels, and takes out the potential of a charged defect's images, as Kumagai and Oba's point charges (Phys. Rev. B 89, 195205) in the crystal's calculated static permittivity. Bader charges are from critic2, with the smooth valence density summed in the whole density's basins, so they can differ from all-electron ones. The warm-ups start from neutral atoms' density, which in a charged cell draws a harmless warning from VASP's mixer (BRMIX).", "definitions": "A positive shift is to a higher binding energy. It's that between two peaks of one sample, with one Fermi level, in the limit of few defects. A defect that moves the Fermi level also moves all the peaks together, which isn't counted. A charged defect's own potential is counted, with no screening by free carriers or by a nearby defect of the other sign. The initial-state part is from the Kohn–Sham core level in the ground state, and the screening part is the rest, which is negative where the electrons screen the hole better than at the reference. The final state is the one that an SCF with a closed shell reached, and there are no satellites, widths or intensities. Few atoms lie beside a dilute defect, so a shift doesn't show that its peak could be seen. A small v is a vacancy.", "lab_check": "This method missed its lab check, whose mark was a mean miss of 25%. On 36 shifts of a host's atom with one or two known bonds changed, r²SCAN's mean miss was 0.63 eV, or 56% of the measured shifts' mean size (59% in HSE06 and 52% in PBEsol). Of the 34 that were measured at 0.3 eV or more, it gave 33 the right sign and 1 almost no shift, but it gave the smaller shift of Si–H in silicon the wrong sign. All are lines of O, C, Si, Ge or As, so no metal's line was checked, and none was measured at a lone defect in a bulk crystal. They are of the same bond at a surface, at an interface or in a film, where its strain, screening and charge differ. Our shift was too large in 13 of the 14 where our defect was charged (mostly O–H), and too small in 15 of the 22 where it was neutral. On 6 shifts between two forms of a guest, mostly in heavily doped or implanted samples, r²SCAN's mean miss was 2.55 eV (89%), with every sign right. Most of that miss is from two shifts in SiO₂ between forms of opposite charge, which it made about 2.5 times too large.", "known_error": "In our tests in r²SCAN, a cell about twice as large moved 35 shifts at 16 charged defects by a mean 0.02 eV (1.5% of their mean size) and at most 0.08, and 12 shifts at 6 neutral ones by a mean 0.04 eV (6%) and at most 0.15, at a deep defect in silicon. A cutoff of 600 eV with harder PAW files for the light elements moved 20 shifts by a mean 0.01 eV (0.7%). Like atoms' core levels in the perfect cells differ by up to 0.04 eV, and mostly by under 0.01, so a shift of under 0.1 eV means little. Searching 61 defects again, with three times the random moves, found a lower state at 7 of their 183 stable charges (4%).", "notes": ["In our test on one pair of gas molecules, the frozen core of this PAW file for B made the B 1s shift 7% larger than all-electron ΔSCF's in PySCF.", "In our tests on a few gas molecules, the frozen core of this PAW file for Si made Si 2p shifts about 10% larger than all-electron ΔSCF's in PySCF with bonds to F or Cl, and about 20% with bonds to O."], "lines": [{"line": "B 1s", "atom": "B1", "which": "the defect's own B", "neighbours_in_r²SCAN": "4 Si at 1.91 Å", "Bader_charge_in_r²SCAN_e": -2.62, "against": "the line of B_Si(-1) in the same crystal", "shift_eV": {"r²SCAN": -3.98, "HSE06": -4.02, "PBEsol": -3.67}, "agreement_between_methods": "The three methods agree on the sign. They span 0.35 eV, or 9% of their mean size.", "parts_in_r²SCAN_eV": {"initial_state": -3.76, "screening": -0.22}, "alignment_and_images_included_in_r²SCAN_eV": 0.07, "reference_sites_in_r²SCAN": [{"neighbours": "4 C at 1.77 to 1.78 Å", "Bader_charge_e": 1.7}]}, {"line": "Si 2p", "atom": "Si2", "which": "the Si whose bonds the defect changes most, or one of several such, which is on or near a site of its own, 1.9 Å from the nearest part of the defect", "neighbours_in_r²SCAN": "3 C at 1.90 to 1.91 Å and 1 B at 1.91 Å", "Bader_charge_in_r²SCAN_e": 2.55, "against": "the line of Si on the same kind of site in the perfect crystal", "shift_eV": {"r²SCAN": -1.19, "HSE06": -1.19, "PBEsol": -1.12}, "shift_from_the_mean_line_of_all_its_sites_eV": {"r²SCAN": -1.17, "HSE06": -1.17, "PBEsol": -1.1}, "agreement_between_methods": "The three methods agree on the sign. They span 0.07 eV, or 6% of their mean size.", "parts_in_r²SCAN_eV": {"initial_state": -1.1, "screening": -0.09}, "alignment_and_images_included_in_r²SCAN_eV": -0.34, "reference_sites_in_r²SCAN": [{"share": 0.5, "neighbours": "4 C at 1.88 to 1.89 Å", "Bader_charge_e": 2.74, "shift_from_the_mean_eV": -0.02}, {"is_this_atom's": true, "share": 0.5, "neighbours": "4 C at 1.89 to 1.90 Å", "Bader_charge_e": 2.73, "shift_from_the_mean_eV": 0.02}]}, {"line": "C 1s", "atom": "C7", "which": "of the C at and around the defect, the one with the largest initial-state shift, which is on or near a site of its own, 3.1 Å from the nearest part of the defect", "neighbours_in_r²SCAN": "4 Si at 1.86 to 1.90 Å", "Bader_charge_in_r²SCAN_e": -2.74, "against": "the line of C on the same kind of site in the perfect crystal", "shift_eV": {"r²SCAN": -0.51, "HSE06": -0.51, "PBEsol": -0.49}, "shift_from_the_mean_line_of_all_its_sites_eV": {"r²SCAN": -0.48, "HSE06": -0.49, "PBEsol": -0.47}, "agreement_between_methods": "The three methods agree on the sign. They span 0.02 eV, or 4% of their mean size.", "parts_in_r²SCAN_eV": {"initial_state": -0.49, "screening": -0.02}, "alignment_and_images_included_in_r²SCAN_eV": -0.32, "reference_sites_in_r²SCAN": [{"share": 0.5, "neighbours": "4 Si at 1.88 to 1.90 Å", "Bader_charge_e": -2.73, "shift_from_the_mean_eV": -0.03}, {"is_this_atom's": true, "share": 0.5, "neighbours": "4 Si at 1.89 Å", "Bader_charge_e": -2.73, "shift_from_the_mean_eV": 0.03}]}], "structure_in_r²SCAN": {"shape": "One B lies on a 4-fold site of C, with 4 Si at 1.91 Å. The site of C that holds B is of kind 2 of 2, which has 4 Si at 1.89 Å in the perfect crystal.", "largest_force_eV_per_Å": 0.01, "triplet_above_the_closed_shell_at_this_structure_and_k_point_eV": 2.81, "nearest_and_most_shifted_atoms": {"columns": "atom, x, y and z (Å from the defect's middle), Bader charge (e), and initial-state shift (eV; B 1s, C 1s and Si 2p) from its own site in the perfect crystal, or for one of the defect's own atoms from its reference", "rows": ["B1 0.000 0.000 0.000 -2.62 -3.76", "Si2 -0.001 1.797 0.634 +2.55 -1.10", "Si3 1.557 -0.899 0.634 +2.55 -1.10", "Si4 -1.558 -0.899 0.633 +2.55 -1.09", "Si5 0.000 -0.001 -1.909 +2.56 -1.07", "C6 1.556 -2.689 -0.002 -2.74 -0.49", "C7 -1.552 2.691 -0.003 -2.74 -0.49", "C8 1.553 2.694 -0.001 -2.74 -0.48", "C9 3.110 -0.002 -0.001 -2.74 -0.48", "C10 -1.557 -2.692 -0.004 -2.74 -0.48", "C11 -3.110 -0.003 -0.004 -2.74 -0.48", "C12 1.552 0.895 -2.544 -2.73 -0.47", "C13 -1.551 0.894 -2.546 -2.73 -0.47", "C14 0.001 -1.792 -2.545 -2.73 -0.47", "C15 -0.001 1.798 2.545 -2.74 -0.48", "C16 1.557 -0.898 2.546 -2.74 -0.48"]}, "references": {"B_Si(-1)": "One B lies on a 4-fold site of Si, with 4 C at 1.77 to 1.78 Å. The site of Si that holds B is of kind 2 of 2, which has 4 C at 1.89 to 1.90 Å in the perfect crystal."}, "primitive_cell_Å": ["3.0779 0.0000 0.0000", "-1.5390 2.6655 0.0000", "0.0000 0.0000 10.0772"], "supercell_matrix": [[0, 4, 0], [2, -1, -1], [-5, -2, 0]], "nearest_image_Å": 12.3}, "run_times": ["r²SCAN relaxation in VASP, with core levels and a triplet's single point, 2 runs (160 atoms): 259 to 277 s each on 16 vCPUs (AMD EPYC).", "r²SCAN relaxation of the perfect cell in VASP, with core levels and Bader charges (160 atoms): 369 s on 16 vCPUs (AMD EPYC).", "r²SCAN single point in VASP, and its Bader charges in critic2, 3 runs (160 atoms): 177 to 231 s each on 16 vCPUs (AMD EPYC).", "r²SCAN single points without a core hole and with each, in VASP, from a semilocal warm-up, 4 runs (160 atoms): 379 to 752 s each on 16 vCPUs (AMD EPYC, Intel Xeon).", "HSE06 single point without a core hole, in VASP, from a semilocal warm-up, 3 runs (160 atoms): 400 to 651 s each on 16 vCPUs (AMD EPYC).", "HSE06 single point with a core hole, in VASP, from a semilocal warm-up, 8 runs (160 atoms): 397 to 755 s each on 16 vCPUs (AMD EPYC, Intel Xeon).", "PBEsol single points without a core hole and with each, in VASP, from a semilocal warm-up, 4 runs (160 atoms): 191 to 378 s each on 16 vCPUs (AMD EPYC, Intel Xeon).", "PBEsol single point without a core hole, in VASP, from a semilocal warm-up (160 atoms): 72 s on 16 vCPUs (AMD EPYC)."]}